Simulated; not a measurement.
{"formula": "Ni2Si3", "space_group": "P6_3/mmc", "property": "surface energy and work function", "of": {"face": "(1 0 -1 0)", "termination": "half a plane of Si, with NiSi at 1.05 Å beneath it as cut"}, "method": {"name": "r²SCAN on a slab", "program": "dft", "known_error": "In our r²SCAN tests, work functions were 0.2 eV too low on average and up to 0.7 (37 faces of 16 crystals), and five elements' mean surface energies within 21% of measurement; compounds' are untested."}, "notes": ["The slab has no spin, so any moment that Ni would take up at the face is left out.", "The surface stress is rough: in our test on one face of a metal, it went from 0.8 to 1.9 N/m with the mesh and the thickness.", "The cut leaves half of one plane on each side, and a face that ends in a whole plane can have very different values.", "The cut breaks 19.8 Ni–Si (2.28 to 2.42 Å) and 4.9 Si–Si (2.55 Å) bonds per nm², for the two new faces together.", "The slab is bare and stoichiometric. A learned potential (PET-OMat) chose its cut and starting positions, from which r²SCAN relaxed it. A reconstruction may have been missed, and no other thickness was tried."], "structure": {"cell": {"a": 3.656, "c": 11.077}, "sites": [["Ni", "4f", "1/3", "2/3", 0.1431], ["Si", "2b", 0, 0, 0.25], ["Si", "4f", "1/3", "2/3", 0.5643]], "relaxed_in": "r²SCAN", "starting_structure": "a calculated one from the Alexandria database", "slab": {"atoms": 40, "thickness_A": 12.7, "surface_cell": {"a": 3.66, "b": 11.08, "gamma": 90.0}}}, "values": {"surface_energy_J_per_m2": 1.6, "work_function_eV": 4.89, "tensile_surface_stress_averaged_over_directions_N_per_m": -1.2, "outer_atoms_move_out_from_slab_middle_A": {"Si": -0.49}}, "ground_state": {"method": "r²SCAN", "program": "dft", "energy_above_hull_meV_per_atom": 15, "magnetic_order": "none"}, "run_times": {"this_property": ["The learned potential PET-OMat, first guess at the structure, which DFT may not use (10 atoms): 8 s on 4 vCPUs (Intel Xeon).", "The learned potential PET-OMat, screening and relaxations of candidate slabs, 3 runs (at most 112 atoms): from 20 s (1 face) to 5.6 min (14 faces) on 16 vCPUs (AMD EPYC), summing to 7.3 min.", "r²SCAN relaxation in a fixed cell (50 atoms, 30 k-points, cell with vacuum, 6 steps): 4 s on one H100 GPU.", "r²SCAN relaxation in a fixed cell (40 atoms, 40 k-points, cell with vacuum, 5 steps): 2.1 min on 4 vCPUs (Intel Xeon 6975P-C).", "r²SCAN single point (50 atoms, 60 k-points, cell with vacuum): 4 s on one H100 GPU.", "r²SCAN single point, 2 runs: 24 s (40 atoms, 75 k-points, cell with vacuum) and 46 s (10 atoms, 1,620 k-points) on 16 vCPUs (AMD EPYC).", "r²SCAN single point (10 atoms, 1,575 k-points): 89 s on 4 vCPUs (Intel Xeon Platinum 8259CL).", "r²SCAN relaxation in a fixed cell (10 atoms, 100 k-points, cell with vacuum, 4 steps): 11 s on 4 vCPUs (Intel Xeon).", "r²SCAN relaxation in a fixed cell (20 atoms, 60 k-points, cell with vacuum, 5 steps): 40 s on 16 vCPUs (Intel Xeon).", "r²SCAN single point, 2 runs (10 atoms): 14 s (225 k-points, cell with vacuum) and 20 s (1,350 k-points) on 4 vCPUs (Intel Xeon).", "r²SCAN single point, 2 runs (20 atoms): 16 s (135 k-points, cell with vacuum) and 52 s (810 k-points) on 16 vCPUs.", "Together these used 3.1 vCPU-hours and 9 s of an H100.", "These runs were for 4 cuts of its faces together."]}}